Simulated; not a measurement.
{"step": "AlH2(Cp)* → AlH(Cp)* + H*", "abbreviations": {"Cp": "cyclopentadienyl, C5H5"}, "face": "IrAl(110)", "about": "Part of a network of reactions for the thermal atomic layer deposition of IrAl on itself. The slab was cut from the crystal at rev-vdW-DF2's lattice (a = 3.006 Å), and is 6.5 Å thick, with its lowest 50% of atoms held and Al and Ir outermost. In rev-vdW-DF2 it had the lowest surface energy, by only 1 to 3%, of 8 endings of 5 low-index faces that aren't polar, each in its smallest cell, at chemical potentials midway between those of the film's equilibria with its two neighbouring solids. In rev-vdW-DF2's tests of this slab with Cl, CO and an adatom, a finer k-mesh than the energies' moved an energy of adsorption by up to 0.04 eV (2.2%), a wider cell (where the site was the same) by 0.02 eV (1.0%), and more held layers by 0.08 eV (4.1%), where the percentages are of those energies' mean size.", "method": "Plane-wave PAW DFT in our DFT code. rev-vdW-DF2 made the structures and vibrations, from starts that learned potentials proposed, and r²SCAN+rVV10, optB88-vdW and RPBE are single points on those structures. optB88-vdW is close kin to rev-vdW-DF2, so their agreement shows little, and RPBE has no dispersion, so it binds large fragments too weakly. A star marks what is adsorbed. Each fragment is alone in its cell on a clean face, where a film that grows is crowded and rough. Energies are electronic, with no zero-point energy unless they say so. The slab is Al32Ir32, with its lowest 32 atoms held, in a cell of 1.02 nm² by 22.5 Å, with a dipole correction. Its k-mesh is 2×2 shifted for structures and 3×3 for energies, which are extrapolated from a Gaussian smearing of 0.2 eV. Each energy had a search for lower electronic states. rev-vdW-DF2's also tested for a magnet, and the other methods have spin only where it found one. Wavenumbers are with the slab held still, so by the reduced mass the stretch of a bond to one of its atoms is too low, by up to about half where that atom is much the lighter. Reactants and products are each at their lowest found, and apart, from runs that aren't among those timed here. Free molecules and solids were relaxed in rev-vdW-DF2 too, in cells and meshes of their own, and each method has one cutoff for them and the slab. Atoms count as bonded within 1.22 times the sum of their covalent radii plus 0.1 Å, and hollows of different stacking aren't told apart.", "search": "The learned potential PET-MAD began 18 scans and 40 guesses with the bonds half made, and refined the lowest, which it also tried at 24 other places. Another learned potential climbed from 32 copies of the lowest tops. DFT tried 1 of the lowest paths, and a lower one may exist. Moves between sites and conformers are taken to be faster than the step. One calculator jumped between all these structures, which is the likely cause of any warning on its trajectory's energy.", "known_errors": ["Against 15 barriers of small molecules on Ru, Rh, Ir and NiAl, derived from measurements (three are those of functionals that match molecular beams, one of them RPBE), the mean absolute error was 0.41 eV (46% of the mean size) in rev-vdW-DF2, 0.50 (55%) in r²SCAN+rVV10, 0.35 (39%) in optB88-vdW and 0.16 (18%) in RPBE. On average rev-vdW-DF2 put the 7 from the gas 0.56 eV (77%) too low, the 5 splittings on the surface 0.29 eV (31%) too low and the 3 recombinations 0.28 eV (22%) too high. In rev-vdW-DF2, 29 differences between them of over 0.2 eV (0.87 on average) were 58% off, and 86% had the right sign. So rev-vdW-DF2 missed our pass mark (0.2 eV and 25%, with differences under 50% off and 85% right in sign). RPBE met it. Trends between faces are barely tested. No measured case had a halogen, a precursor or a large ligand, or was on Mo or a silicide.", "In all 26 whole reactions that were checked against tabulated enthalpies (of metal halides, carbonyls and RuO₄), all four methods put the way from the gaseous precursor to the film too far uphill, by a mean 1.6 to 1.9 eV a molecule (47% to 57% of the mean size). Their spread doesn't show this error, and how it's shared among the steps is unknown.", "A random 162 steps were searched again on PET-MAD alone, about three times as hard and from another seed. In rev-vdW-DF2 its top was over 0.1 eV lower (about 14% of a typical barrier) in 24, and that much higher in 11. Only 10 of the lower ones were converged saddles that lead to the products, and those were at most 0.5 eV lower.", "As a test of the program alone, VASP made r²SCAN+rVV10 single points on the same structures for 1099 steps of smaller fragments without spin. Its barriers differed from our DFT code's by a mean 0.004 eV (0.6% of their mean size), and by at most 0.03."], "outcome": "The top is a saddle that was converged on DFT's forces, with a negative curvature along its mode. DFT relaxations from its two sides gave the structures before and after it. Those could stop at 0.05 eV/Å, so either may be a shelf and no true minimum. The Al–H distance is already 2.06 Å in the minimum before this saddle, as such a bond is stretched in the reactant too.", "top_above_the_reactants_eV": {"rev-vdW-DF2": 0.24, "r²SCAN+rVV10": 0.26, "optB88-vdW": 0.28, "RPBE": 0.24, "range": "0.04 eV, 16% of their mean size (0.04 eV without RPBE)"}, "top_above_the_free_molecule_eV": {"rev-vdW-DF2": -3.81, "r²SCAN+rVV10": -4.46, "optB88-vdW": -3.43, "RPBE": -2.32, "range": "2.14 eV, 61% of their mean size (1.03 eV without RPBE)", "signs": "agree"}, "reaction_energy_eV": {"rev-vdW-DF2": -0.01, "r²SCAN+rVV10": 0.01, "optB88-vdW": -0.01, "RPBE": -0.01, "range": "0.02 eV, of values near zero (0.02 eV without RPBE)", "signs": "too near zero to tell"}, "rates": {"about": "By transition-state theory, at kT/h over the highest in free energy of the top and the two sides, with no tunnelling, diffusion or count of equivalent paths. Where two fragments meet, a constant is per site, and is to be multiplied by both coverages. The adsorbate's atoms vibrate harmonically on a rigid slab, with imaginary modes and those under 50 cm⁻¹ raised to that, which understates the entropy of what is loosely bound.", "°C": [200, 300, 400], "forward": {"rev-vdW-DF2_zero_point_change_to_the_top_eV": -0.07, "rev-vdW-DF2_prefactor_over_the_top_at_300_°C_per_s": "8.1e+12", "log10_rate_constant_per_s": {"rev-vdW-DF2": [11.0, 11.4, 11.6], "r²SCAN+rVV10": [10.8, 11.2, 11.5], "optB88-vdW": [10.7, 11.1, 11.4], "RPBE": [11.0, 11.4, 11.6], "range": [0.3, 0.3, 0.2], "range_without_RPBE": [0.3, 0.3, 0.2]}}, "backward": {"rev-vdW-DF2_zero_point_change_to_the_top_eV": -0.05, "rev-vdW-DF2_prefactor_over_the_top_at_300_°C_per_s": "3.1e+12", "log10_rate_constant_per_s": {"rev-vdW-DF2": [10.3, 10.7, 11.0], "r²SCAN+rVV10": [10.4, 10.7, 11.0], "optB88-vdW": [10.0, 10.4, 10.7], "RPBE": [10.3, 10.7, 11.0], "range": [0.4, 0.3, 0.3], "range_without_RPBE": [0.4, 0.3, 0.3]}}, "from_the_gas": {"about": "Of an ideal gas that is trapped at every collision, and then either leaves or takes this step, on 15 sites a nm².", "collisions_per_site_and_s_at_10_Pa": [8300.0, 7600.0, 7000.0], "log10_chance_per_collision": {"rev-vdW-DF2": [0.0, 0.0, 0.0], "r²SCAN+rVV10": [0.0, 0.0, 0.0], "optB88-vdW": [0.0, 0.0, 0.0], "RPBE": [0.0, 0.0, 0.0], "range": [0.0, 0.0, 0.0], "range_without_RPBE": [0.0, 0.0, 0.0]}}}, "in_rev-vdW-DF2": {"apart": {"AlH2(Cp)*": "Al to 2 Al and 2 Ir; C to 1 Ir (×4); C to 1 Al; H to 1 Ir", "AlH(Cp)*": "Al to 2 Al and 2 Ir; C to 1 Ir (×4); C to 1 Al", "H*": "H to 1 Ir"}, "along_the_path": {"before": {"eV_against_the_top_on_the_structures_mesh": -0.26, "parting_Al1–H12_Å": 2.06, "bonded": "Al to 2 Al and 2 Ir; C to 1 Ir (×4); C to 1 Al; H to 1 Ir"}, "top": {"eV_against_the_top_on_the_structures_mesh": 0.0, "parting_Al1–H12_Å": 3.17, "bonded": "Al to 2 Al and 2 Ir; C to 1 Ir (×4); C to 1 Al; H to 2 Ir"}, "after": {"eV_against_the_top_on_the_structures_mesh": 0.0, "parting_Al1–H12_Å": 3.24, "bonded": "Al to 2 Al and 2 Ir; C to 1 Ir (×4); C to 1 Al; H to 2 Ir"}}, "at_the_top": {"bonds_to_the_slab_Å": {"Al1–Ir(s)": [2.51, 2.57], "Al1–Al(s)": [2.58, 3.14], "C2–Ir(s)": [2.22], "C4–Ir(s)": [2.22], "C6–Ir(s)": [2.23], "C8–Ir(s)": [2.22], "C10–Al(s)": [2.28], "H12–Ir(s)": [1.78, 1.92]}, "own_bonds_Å": {"C2–C4": 1.45, "C4–C6": 1.5, "C6–C8": 1.45, "Al1–C10": 2.21, "C2–C10": 1.52, "C8–C10": 1.52, "Al1–H13": 1.59}, "bader_charge_e": 0.14, "bader_charges_e": {"Al1": 2.05, "C2": -0.13, "C4": -0.15, "C6": -0.16, "C8": -0.13, "C10": -0.69}, "work_function_eV": {"clean": 5.22, "with_it": 4.49}, "d_band_centre_of_the_bonded_atoms_when_clean_eV": -1.69, "largest_move_of_a_slab_atom_Å": 0.16, "wavenumbers_cm-1": "51 148 159 166 235 246 289 333 385 392 436 517 536 584 615 739 751 855 859 867 914 923 956 964 990 1030 1035 1155 1215 1252 1299 1301 1323 1847 2874 3052 3056 3064 3071", "structure_Å": "Al1 0.00 0.00 1.83; C2 3.25 -0.76 1.96; H3 3.59 0.16 2.43; C4 4.13 -1.92 1.91; H5 5.10 -1.93 2.41; C6 3.26 -3.15 1.91; H7 3.61 -4.06 2.40; C8 1.88 -2.71 1.96; H9 1.12 -3.34 2.43; C10 1.81 -1.21 2.17; H11 1.55 -1.02 3.23; H12 1.33 2.74 0.96; H13 -0.47 0.38 3.30; Al(s) -2.03 1.52 -0.01; Al(s) 1.45 -0.94 -0.07; Ir(s) 0.60 1.54 -0.13; Ir(s) -1.15 -0.94 -0.20; Ir(s) 4.05 -0.99 -0.11; Ir(s) 2.36 -3.38 -0.11; Ir(s) 2.30 3.93 -0.21"}}, "notes": ["No barrier was sought between the gas and its adsorbed state."], "doubts": ["Some of these results are doubtful; see the notes after them."], "notes_on_the_results": {"doubts": ["AlH2(Cp)* is 1.37 eV higher in rev-vdW-DF2 in the lowest pose found with no bond past the usual limit.", "AlH2(Cp)* has a ring that lies on the slab, and holds its Al by only one carbon, so it's well on the way to splitting.", "AlH(Cp)* has a ring that lies on the slab, and holds its Al by only one carbon, so it's well on the way to splitting.", "On a rigid slab the saddle has no imaginary mode, so its lowest one is left out of the rates."]}, "run_times": ["a search for a fragment's poses with the learned potential PET-MAD (77 atoms): 520 s on 16 vCPUs (Intel Xeon).", "a search for a step's saddles with the learned potential PET-MAD (77 atoms): 526 s on 16 vCPUs (AMD EPYC).", "rev-vdW-DF2 search for a saddle and its ends in our DFT code, with the learned potential PET-MAD choosing the steps, 2 runs (77 atoms): 97 to 544 s each on 16 vCPUs (AMD EPYC).", "rev-vdW-DF2 relaxation of a slab in our DFT code (64 atoms): 18 s on 16 vCPUs (AMD EPYC).", "rev-vdW-DF2 single point on a slab in our DFT code, with a search for lower electronic states, 3 runs (64 to 77 atoms): 18 to 173 s each on 16 vCPUs (AMD EPYC).", "r²SCAN+rVV10 single point on a slab in our DFT code, with a search for lower electronic states, 2 runs (64 to 77 atoms): 67 to 86 s each on 16 vCPUs (AMD EPYC).", "optB88-vdW single point on a slab in our DFT code, with a search for lower electronic states, 2 runs (64 to 77 atoms): 24 to 29 s each on 16 vCPUs (AMD EPYC).", "RPBE single point on a slab in our DFT code, with a search for lower electronic states, 2 runs (64 to 77 atoms): 18 to 28 s each on 16 vCPUs (AMD EPYC).", "searches for saddles and their ends with a learned potential, and not DFT (77 atoms): 37 s on one shared H100.", "rev-vdW-DF2 force constants of an adsorbate by finite differences in our DFT code, 3 runs (77 atoms): 220 to 311 s each on 16 vCPUs (AMD EPYC, Intel Xeon)."]}